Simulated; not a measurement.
{"formula": "C15H11N3O3", "space_group": "P-1", "property": "orbital make-up of the electronic states", "method": {"name": "r²SCAN+rVV10, with Löwdin's projections of the states", "program": "our DFT code", "known_error": "In our tests on 61 crystals, our DFT code and VASP agreed within 0.05 eV on a centre and 1 point on a share nine times in ten, but another choice of orbitals often changes a share by 10 to 60% of itself, and typically moves a centre by 0.1 eV, or by 0.3 for an early metal's d and 0.7 for a metal's p."}, "notes": ["Our DFT code projects the states on free atoms' orbitals, made orthogonal by Löwdin's method, and our own script averages over energy, so counts and shares are approximate.", "A shell's centre is the mean energy of the middle 80% of its filled states, over all its element's atoms, and its marks are the means around their 10% and 90% points. Its count includes its share of the bonds, so a formally empty shell has one too.", "What a shell has below the lowest energy that is counted, as in the 2s bands of N, O and F, is left out, so its count can be short.", "Energies are from the valence-band top, and states are counted down to −12 eV. A shell may have gaps between its marks, so its centre is a mean and needn't be a level. Weight in a distant band can pull a mark far out, and the centre too.", "The shares of the highest filled and the lowest empty state are means over any states that are degenerate with them. Those within 0.3 eV can differ, since a flatter band nearby can outweigh that state.", "The rest of the states lies in shells that aren't named, such as most elements' outer s, or in no orbital, as between the atoms."], "caution": "The crystal's structure or ground state is in some doubt; see the notes after the results.", "structure": {"cell": {"a": 7.335, "b": 8.144, "c": 11.7, "alpha": 91.83, "beta": 107.41, "gamma": 113.01}, "sites": [["C", "2i", 0.0772, 0.3084, 0.4927], ["C", "2i", 0.1426, 0.3332, 0.6175], ["C", "2i", 0.1766, 0.0244, 0.8705], ["C", "2i", 0.1842, 0.4515, 0.4402], ["C", "2i", 0.2289, 0.0081, 0.0025], ["C", "2i", 0.2447, 0.7099, 0.9575], ["C", "2i", 0.2466, 0.8401, 0.0394], ["C", "2i", 0.2558, 0.5529, 0.9945], ["C", "2i", 0.2629, 0.813, 0.1588], ["C", "2i", 0.2682, 0.5235, 0.112], ["C", "2i", 0.2751, 0.6557, 0.1935], ["C", "2i", 0.3096, 0.4956, 0.6891], ["C", "2i", 0.352, 0.6151, 0.5121], ["C", "2i", 0.4129, 0.7179, 0.4252], ["C", "2i", 0.4166, 0.6376, 0.6392], ["H", "2i", 0.0518, 0.8147, 0.5629], ["H", "2i", 0.0421, 0.9034, 0.8134], ["H", "2i", 0.0635, 0.2256, 0.6611], ["H", "2i", 0.143, 0.1427, 0.8579], ["H", "2i", 0.2308, 0.7294, 0.8647], ["H", "2i", 0.2509, 0.4493, 0.9318], ["H", "2i", 0.2648, 0.9143, 0.222], ["H", "2i", 0.271, 0.3989, 0.1397], ["H", "2i", 0.31, 0.0413, 0.8408], ["H", "2i", 0.3563, 0.5098, 0.7871], ["H", "2i", 0.4563, 0.2396, 0.304], ["O", "2i", 0.2567, 0.1293, 0.0792], ["O", "2i", 0.3077, 0.0459, 0.447], ["O", "2i", 0.3607, 0.0567, 0.6412], ["N", "2i", 0.1454, 0.4559, 0.3201], ["N", "2i", 0.2828, 0.617, 0.3126], ["N", "2i", 0.41, 0.1185, 0.5545]], "relaxed_in": "r²SCAN+rVV10", "starting_structure": "a measured one from the Crystallography Open Database"}, "values": {"filled_shells": {"C 2p": {"electrons_per_atom": 2.8, "centre_eV": -4.76, "lower_mark_eV": -9.4, "upper_mark_eV": -1.0}, "H 1s": {"electrons_per_atom": 0.7, "centre_eV": -5.44, "lower_mark_eV": -9.5, "upper_mark_eV": -3.3}, "O 2p": {"electrons_per_atom": 4.5, "centre_eV": -3.43, "lower_mark_eV": -8.1, "upper_mark_eV": -0.7}, "N 2p": {"electrons_per_atom": 2.7, "centre_eV": -5.86, "lower_mark_eV": -10.0, "upper_mark_eV": -1.3}}, "shares_within_0.3_eV_of_the_valence_band_top_percent": {"C 2p": 74, "N 2p": 16, "O 2p": 9, "the rest": 1}, "shares_within_0.3_eV_of_the_conduction_band_bottom_percent": {"N 2p": 44, "O 2p": 32, "C 2p": 22, "the rest": 3}, "shares_of_the_highest_filled_state_percent": {"C 2p": 73, "N 2p": 20, "O 2p": 6, "the rest": 1}, "shares_of_the_lowest_empty_state_percent": {"N 2p": 45, "O 2p": 30, "C 2p": 22, "the rest": 3}}, "ground_state": {"method": "r²SCAN+rVV10", "program": "our DFT code", "energy_above_hull_meV_per_atom": 355, "magnetic_order": "none"}, "notes_on_the_results": {"notes": ["The remaining notes are on the crystal's structure and ground state.", "Its volume ends 7% smaller and its cell's a ends 6% shorter than in the measured structure from which it began. The calculation leaves out thermal and zero-point expansion.", "In our tests on crystals of molecules, so narrow a gap in r²SCAN+rVV10 was typically 25 to 40% narrower than HSE06's, which may itself be too narrow."]}, "run_times": {"this_property": ["Our DFT code, r²SCAN+rVV10 single point with density of states (64 atoms, 48 k-points, 360-point k-mesh for the density of states): 1.9 min on 16 vCPUs (AMD EPYC)."]}}